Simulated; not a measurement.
{"material": "amorphous Al₂Mg₂O₅ on 4H-SiC", "family": "amorphous insulators on GaN and silicon carbide", "design": {"channel": "4H-SiC", "host": "Al", "guest": "Mg", "share": 0.5, "nitrogen": 0}, "what": "one cell of amorphous Al₂Mg₂O₅", "formula": "Al28Mg28O70", "method": "Quenched from the melt with the learned potential PET-MAD, which also gave the vibrations, and relaxed with its cell in r²SCAN (our DFT code). The gap with vibrations is from one snapshot, so its difference from the gap at rest is noisy. A gap is at Γ. It passes over one filled level for every 20 anions, and up to as many empty ones that are spread over fewer than ten atoms. The optical permittivity is from r²SCAN in VASP.", "check_against_measurements": {"summary": "Barriers for holes were compared with 18 photoemission values from three groups, mostly of simple oxides on GaN. A change of insulator within one group's values was 0.63 eV off, against 1.03 eV for predicting no change, but among the metal oxides alone it was hardly better than predicting no change. Barriers for electrons failed the same check (1.6 eV off, no better than no change), and oxynitrides, the interface's own dipole and the other properties are unchecked.", "properties": {"barrier for holes": {"bar": "missed, with an error in a change of 0.63 eV, where 0.5 was allowed and predicting no change gives 1.03", "least_change_taken_as_resolved": "0.65 eV"}}, "failed": {"barrier for electrons": "an error in a change of 1.63 eV, against a bar of 0.50 and 1.60 for predicting no change"}}, "known_limit": "Against 12 measured cases on GaN and SiC, ten of this method's conduction edges were within about 0.8 eV, as often high as low. MgO's was about 3 eV too low, and that of an oxide of Al and Ti 1.5 eV too high. So a change in the barrier for electrons between insulators was no better than predicting none.", "caveats": ["By our own rule, a cell is partly crystallised if its cations' strongest Bragg peak is over half a perfect crystal's. Glassy ones have 0.15 to 0.4 of it, and some lie between.", "The hybrid's gaps of these glasses can miss those of real films by about 2 eV either way. Silica's is 9.9 eV against a measured 8.9 (Afanas'ev and Stesmans, 2000), and MgO's barriers on GaN are 2.3 eV for holes and 0.1 for electrons, against a measured 1.2 and 2.8 (Supardan and colleagues, 2019)."], "quench_ps": 14.7, "partly_crystallised": false, "density_g_cm3": 3.012, "optical_permittivity_zz": 2.799, "gap_ev": {"r2scan": 3.921, "hse06": 4.952, "dielectric_dependent_pbe0": 6.742, "dielectric_dependent_pbe0_with_vibrations": 6.346}, "cations": {"Al": {"anions_around": 4.321, "median_bond_angstrom": 1.785}, "Mg": {"anions_around": 4.857, "median_bond_angstrom": 2.042}}, "largest_force_left_ev_angstrom": 0.015, "structure_from_learned_potential": {"lattice_angstrom": [[11.236, 0.0, 0.0], [0.0, 11.236, 0.0], [0.0, 0.0, 11.236]], "sites_fractional": [["Mg", 0.6018, 0.2035, 0.2902], ["O", 0.4278, 0.2118, 0.2587], ["Mg", 0.2147, 0.2268, 0.0839], ["O", 0.4076, 0.5117, 0.82], ["Al", 0.7821, 0.9725, 0.8637], ["Mg", 0.4332, 0.3884, 0.251], ["Mg", 0.839, 0.0303, 0.1591], ["Al", 0.3793, 0.0652, 0.2339], ["Al", 0.3512, 0.51, 0.4864], ["O", 0.2501, 0.6328, 0.4792], ["O", 0.8461, 0.5765, 0.3448], ["O", 0.3443, 0.8694, 0.588], ["Mg", 0.5915, 0.5885, 0.1373], ["Al", 0.7568, 0.8139, 0.0446], ["O", 0.0452, 0.1755, 0.1051], ["Al", 0.8167, 0.3974, 0.8796], ["O", 0.4848, 0.2715, 0.7663], ["Mg", 0.5516, 0.8288, 0.2016], ["O", 0.2263, 0.6667, 0.2192], ["Al", 0.3705, 0.1889, 0.8444], ["O", 0.7681, 0.702, 0.6692], ["O", 0.8416, 0.5568, 0.8793], ["O", 0.3967, 0.8431, 0.9655], ["Al", 0.8501, 0.1577, 0.3876], ["O", 0.3373, 0.4212, 0.6192], ["O", 0.9264, 0.1688, 0.5245], ["Al", 0.2041, 0.3553, 0.6787], ["O", 0.765, 0.1288, 0.8547], ["O", 0.6713, 0.3424, 0.9118], ["O", 0.069, 0.4693, 0.3693], ["O", 0.7949, 0.9553, 0.6955], ["Al", 0.3247, 0.7176, 0.5946], ["Mg", 0.5929, 0.6528, 0.6665], ["O", 0.4407, 0.7903, 0.3625], ["O", 0.6391, 0.6955, 0.2784], ["O", 0.4418, 0.685, 0.1502], ["Al", 0.8493, 0.6948, 0.8025], ["Mg", 0.1692, 0.5224, 0.1145], ["O", 0.5223, 0.042, 0.6075], ["O", 0.3098, 0.0385, 0.8266], ["O", 0.4466, 0.5499, 0.3589], ["O", 0.2413, 0.6989, 0.7289], ["Al", 0.9869, 0.5713, 0.2826], ["O", 0.541, 0.7953, 0.7696], ["Mg", 0.9526, 0.1614, 0.9442], ["Mg", 0.9582, 0.323, 0.14], ["O", 0.6098, 0.4599, 0.6685], ["O", 0.3102, 0.3793, 0.4007], ["Mg", 0.3071, 0.7224, 0.0492], ["O", 0.3177, 0.2768, 0.9617], ["Mg", 0.4356, 0.9403, 0.7251], ["O", 0.6958, 0.2202, 0.667], ["Al", 0.7461, 0.846, 0.5927], ["O", 0.4481, 0.6248, 0.574], ["Al", 0.4663, 0.4147, 0.712], ["Al", 0.1312, 0.7959, 0.2243], ["Mg", 0.2665, 0.9568, 0.9814], ["O", 0.1153, 0.9155, 0.8157], ["O", 0.1556, 0.0637, 0.5853], ["O", 0.2449, 0.2214, 0.7395], ["O", 0.632, 0.7182, 0.0163], ["O", 0.0163, 0.1325, 0.7851], ["O", 0.7423, 0.4637, 0.1188], ["Al", 0.3703, 0.6709, 0.2873], ["Al", 0.8171, 0.6292, 0.5015], ["O", 0.0004, 0.5065, 0.1426], ["O", 0.5183, 0.1272, 0.9175], ["Al", 0.6428, 0.3477, 0.0734], ["Mg", 0.8638, 0.1303, 0.6925], ["O", 0.8284, 0.8162, 0.8948], ["O", 0.7301, 0.8971, 0.1792], ["O", 0.5068, 0.43, 0.0904], ["Mg", 0.0976, 0.0751, 0.2434], ["Mg", 0.0827, 0.6548, 0.4872], ["O", 0.8389, 0.7927, 0.4666], ["Al", 0.1737, 0.3565, 0.3325], ["Al", 0.1598, 0.0747, 0.7494], ["Al", 0.1087, 0.7952, 0.7162], ["O", 0.1395, 0.2039, 0.3692], ["O", 0.1457, 0.8336, 0.0702], ["O", 0.8717, 0.7268, 0.1112], ["O", 0.1497, 0.4707, 0.7681], ["Mg", 0.5994, 0.4309, 0.4589], ["O", 0.1387, 0.9177, 0.3238], ["O", 0.6968, 0.127, 0.4193], ["Al", 0.7365, 0.3705, 0.6393], ["Mg", 0.3709, 0.2119, 0.4318], ["O", 0.8752, 0.2825, 0.292], ["Al", 0.5822, 0.0633, 0.0442], ["Mg", 0.8014, 0.7535, 0.2778], ["O", 0.6498, 0.9378, 0.9601], ["O", 0.8619, 0.3847, 0.729], ["O", 0.8934, 0.9962, 0.9955], ["Mg", 0.9886, 0.517, 0.7315], ["O", 0.6086, 0.3749, 0.2938], ["O", 0.0031, 0.6961, 0.7778], ["O", 0.0228, 0.7213, 0.3174], ["O", 0.7759, 0.3888, 0.4918], ["O", 0.0909, 0.817, 0.5599], ["O", 0.9506, 0.5662, 0.5635], ["O", 0.2529, 0.5737, 0.9764], ["O", 0.9226, 0.0336, 0.3141], ["Al", 0.605, 0.1582, 0.5512], ["Al", 0.542, 0.8096, 0.9225], ["Al", 0.0826, 0.1822, 0.5183], ["O", 0.5177, 0.2759, 0.4988], ["Mg", 0.4743, 0.9277, 0.4808], ["O", 0.2577, 0.062, 0.1357], ["O", 0.0965, 0.3296, 0.57], ["O", 0.6612, 0.1857, 0.1175], ["O", 0.3607, 0.0343, 0.3897], ["O", 0.6099, 0.8217, 0.5188], ["O", 0.219, 0.3736, 0.1827], ["O", 0.6632, 0.5957, 0.4922], ["Al", 0.6263, 0.21, 0.8263], ["Al", 0.2599, 0.5696, 0.819], ["O", 0.913, 0.3305, 0.9753], ["Mg", 0.986, 0.8843, 0.4206], ["Al", 0.5664, 0.697, 0.4206], ["Mg", 0.0083, 0.8637, 0.956], ["Mg", 0.2275, 0.9445, 0.4797], ["Mg", 0.8647, 0.5667, 0.0527], ["Mg", 0.7698, 0.4241, 0.2967], ["Mg", 0.3847, 0.4329, 0.9737], ["Mg", 0.9527, 0.4002, 0.4926], ["O", 0.5, 0.9948, 0.1611]]}, "structure_after_r2scan": {"lattice_angstrom": [[11.409, -0.051, 0.119], [-0.051, 11.115, -0.038], [0.119, -0.038, 11.116]], "sites_fractional": [["Mg", 0.5994, 0.2007, 0.2951], ["O", 0.4286, 0.2101, 0.2599], ["Mg", 0.2187, 0.2268, 0.0854], ["O", 0.4071, 0.517, 0.8208], ["Al", 0.7831, 0.9762, 0.8596], ["Mg", 0.4309, 0.3857, 0.2491], ["Mg", 0.8285, 0.0384, 0.161], ["Al", 0.3776, 0.0633, 0.2346], ["Al", 0.3505, 0.5064, 0.4872], ["O", 0.2483, 0.6262, 0.4887], ["O", 0.8455, 0.5777, 0.3412], ["O", 0.3431, 0.8691, 0.5905], ["Mg", 0.595, 0.5887, 0.1334], ["Al", 0.7575, 0.8196, 0.0404], ["O", 0.0514, 0.1772, 0.0994], ["Al", 0.8129, 0.3951, 0.8818], ["O", 0.4849, 0.2729, 0.7669], ["Mg", 0.5549, 0.8284, 0.201], ["O", 0.2339, 0.67, 0.2225], ["Al", 0.3702, 0.1877, 0.8427], ["O", 0.7677, 0.7032, 0.6666], ["O", 0.8431, 0.5559, 0.8758], ["O", 0.3995, 0.8453, 0.9623], ["Al", 0.8494, 0.1555, 0.3863], ["O", 0.3407, 0.4189, 0.6221], ["O", 0.9251, 0.1807, 0.5217], ["Al", 0.2057, 0.3547, 0.6803], ["O", 0.7635, 0.1329, 0.8537], ["O", 0.6691, 0.3422, 0.9163], ["O", 0.0641, 0.4633, 0.3702], ["O", 0.7949, 0.961, 0.6906], ["Al", 0.326, 0.7156, 0.5977], ["Mg", 0.5926, 0.6527, 0.666], ["O", 0.4436, 0.7878, 0.3641], ["O", 0.6395, 0.694, 0.2773], ["O", 0.4464, 0.6844, 0.1464], ["Al", 0.8503, 0.6953, 0.7979], ["Mg", 0.1717, 0.5241, 0.1205], ["O", 0.5164, 0.0448, 0.6094], ["O", 0.3065, 0.0373, 0.8268], ["O", 0.4428, 0.5422, 0.3549], ["O", 0.2416, 0.7015, 0.7348], ["Al", 0.9868, 0.5681, 0.2855], ["O", 0.5423, 0.7953, 0.767], ["Mg", 0.9559, 0.1621, 0.9432], ["Mg", 0.9622, 0.3226, 0.136], ["O", 0.6091, 0.463, 0.6715], ["O", 0.3058, 0.3722, 0.4065], ["Mg", 0.3133, 0.7232, 0.0501], ["O", 0.32, 0.2782, 0.9614], ["Mg", 0.4332, 0.9387, 0.7304], ["O", 0.6912, 0.2221, 0.6664], ["Al", 0.7461, 0.8488, 0.59], ["O", 0.4502, 0.6266, 0.5696], ["Al", 0.4666, 0.417, 0.7141], ["Al", 0.1354, 0.795, 0.2276], ["Mg", 0.2649, 0.955, 0.9814], ["O", 0.1123, 0.9178, 0.8202], ["O", 0.1518, 0.0633, 0.5841], ["O", 0.2459, 0.2203, 0.7396], ["O", 0.6353, 0.7199, 0.013], ["O", 0.0152, 0.1351, 0.7809], ["O", 0.7443, 0.4687, 0.1147], ["Al", 0.3765, 0.6686, 0.2852], ["Al", 0.8164, 0.6282, 0.5013], ["O", 0.0032, 0.5078, 0.1416], ["O", 0.5159, 0.1229, 0.9148], ["Al", 0.642, 0.3484, 0.0835], ["Mg", 0.8627, 0.142, 0.6939], ["O", 0.8281, 0.8199, 0.8884], ["O", 0.7261, 0.8986, 0.1792], ["O", 0.5072, 0.4312, 0.0901], ["Mg", 0.0941, 0.0733, 0.2402], ["Mg", 0.0833, 0.6508, 0.4905], ["O", 0.8396, 0.7933, 0.4639], ["Al", 0.1732, 0.354, 0.336], ["Al", 0.1576, 0.0751, 0.7498], ["Al", 0.1094, 0.7955, 0.7197], ["O", 0.1309, 0.2023, 0.366], ["O", 0.1462, 0.8324, 0.0721], ["O", 0.8758, 0.7362, 0.1038], ["O", 0.1504, 0.4711, 0.7711], ["Mg", 0.6, 0.4325, 0.4511], ["O", 0.1383, 0.9194, 0.3259], ["O", 0.6983, 0.1231, 0.4201], ["Al", 0.7325, 0.3733, 0.6382], ["Mg", 0.3735, 0.2095, 0.4379], ["O", 0.8676, 0.2735, 0.2795], ["Al", 0.5789, 0.0623, 0.0428], ["Mg", 0.7992, 0.7568, 0.2754], ["O", 0.6508, 0.9392, 0.9578], ["O", 0.8579, 0.3783, 0.7266], ["O", 0.8888, 0.9991, 0.9973], ["Mg", 0.9888, 0.5127, 0.737], ["O", 0.6127, 0.3729, 0.2821], ["O", 0.0031, 0.6945, 0.7777], ["O", 0.0289, 0.7169, 0.3203], ["O", 0.7741, 0.3903, 0.4882], ["O", 0.0926, 0.8155, 0.562], ["O", 0.9465, 0.5641, 0.5654], ["O", 0.2542, 0.5738, 0.9802], ["O", 0.9213, 0.0298, 0.3131], ["Al", 0.6047, 0.1571, 0.5517], ["Al", 0.5447, 0.8102, 0.9212], ["Al", 0.0806, 0.1821, 0.5187], ["O", 0.5234, 0.2741, 0.4902], ["Mg", 0.4728, 0.928, 0.4825], ["O", 0.2584, 0.0609, 0.1374], ["O", 0.0986, 0.3302, 0.5733], ["O", 0.6589, 0.1821, 0.1182], ["O", 0.3596, 0.032, 0.3919], ["O", 0.6125, 0.8277, 0.516], ["O", 0.2243, 0.3757, 0.186], ["O", 0.6633, 0.5972, 0.4908], ["Al", 0.624, 0.2109, 0.8275], ["Al", 0.2599, 0.5702, 0.8223], ["O", 0.913, 0.3316, 0.9729], ["Mg", 0.9878, 0.8822, 0.4231], ["Al", 0.5687, 0.7002, 0.4226], ["Mg", 0.0032, 0.8616, 0.9647], ["Mg", 0.2269, 0.9417, 0.4817], ["Mg", 0.8705, 0.57, 0.0511], ["Mg", 0.7731, 0.4219, 0.2924], ["Mg", 0.3872, 0.4351, 0.9753], ["Mg", 0.95, 0.3931, 0.5021], ["O", 0.4973, 0.9918, 0.1612]]}, "run_times": ["r²SCAN and HSE06 on the channel's crystal in our DFT code (8 atoms): 8 s on 16 vCPUs (Intel Xeon).", "melt, quench and vibrations of the glass with PET-MAD, 6 runs (126 atoms): 1,269 to 2,663 s each on 4 vCPUs (AMD EPYC, Intel Xeon).", "r²SCAN relaxation of the glass in our DFT code, 6 runs (126 atoms): 90 to 244 s each on 16 vCPUs (AMD EPYC, Intel Xeon).", "levels of the glass in our DFT code, once with HSE06 and twice with dielectric-dependent PBE0, 6 runs (126 atoms): 185 to 324 s each on 16 vCPUs (AMD EPYC).", "melt and quench of the insulator on the channel with PET-MAD, 10 runs (297 atoms): 968 to 2,097 s each on 16 vCPUs (AMD EPYC, Intel Xeon).", "r²SCAN relaxation of the stack in our DFT code, 10 runs (393 atoms): 152 to 564 s each on 16 vCPUs (AMD EPYC, Intel Xeon)."]}